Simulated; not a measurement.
{"formula": "CsScMo2O8", "space_group": "P-3m1", "property": "point defect", "of": {"defect": "Sc vacancy"}, "method": {"name": "r²SCAN supercell at one k-point, searched from several starting structures in PBEsol, corrected for its size, and set against HSE06's band edges", "program": "VASP 6.6.1, with our DFT code for the band edges and the permittivity, and pydefect 0.10.1 for the correction"}, "notes": ["Charges from +3 to −3 were calculated, in a supercell of 48 atoms whose images lie 10.0 Å apart. There, at one mean-value k-point, away from Γ, VASP relaxed 17 defect structures with PBEsol, and then, with r²SCAN, the best at each charge that the defect held. A relaxation stops, often at its first step in the second functional, once it is predicted to gain under 4 meV more in the first or 8 meV in the second, and that gain is counted. One that runs out of steps may have up to 50 meV left. The size correction (after Kumagai and Oba) uses a static permittivity of 5.5 to 8.4 by axis.", "Only the nearest neighbours are listed, so longer bonds may be left out.", "The remaining notes are on the crystal's structure and ground state.", "In a wide-gap oxide of Ti, V, Nb, Ta, Mo or W, the gap in r²SCAN is typically 0 to 15% below the measured edge of absorption, by our tests."], "caution": "Some of these results are doubtful; see the notes after them.", "values": {"stable_charges": null, "transition_levels": null, "formation_energy_with_fermi_level_at_valence_band_top_eV": null, "formation_energy_with_fermi_level_in_mid_gap_eV": null}, "structure": {"cell": {"a": 5.837, "c": 8.083}, "sites": [["Cs", "1a", 0, 0, 0], ["Sc", "1b", 0, 0, 0.5], ["Mo", "2d", "1/3", "2/3", 0.2777], ["O", "2d", "1/3", "2/3", 0.0646], ["O", "6i", 0.1662, 0.8338, 0.3464]], "relaxed_in": "r²SCAN", "starting_structure": "a calculated one from the Materials Cloud three-dimensional crystals database, as copied in the data set Massive Atomic Diversity"}, "ground_state": {"method": "r²SCAN", "program": "our DFT code", "energy_above_hull_meV_per_atom": 0, "magnetic_order": "none"}, "notes_on_the_results": {"notes": ["The band edges are HSE06's, by our DFT code, 5.2 eV apart. Aligned by the mean electrostatic potential, HSE06's valence-band top lies 0.69 eV below r²SCAN's, and its conduction-band bottom 0.39 eV above r²SCAN's, whose gap is 4.13 eV with the supercell's settings. Unless it is said below, a deep level stays put while those edges move, so its depth changes by that edge's shift.", "The defect's levels aren't settled, since at a charge of 0 and −1 the whole cell rearranged. Started from the same rearrangement, the perfect supercell gains nothing that matters in PBEsol, so the rearrangement is the defect's own, and reaches too far for this cell.", "The study goes on without counting those runs of the defect, so none of the numbers below is settled. That leaves no calculated state at a charge of 0 and −1, though one there may be stable. It may lie far lower, so any formation energy below may be far too high, and any charge beyond those that were calculated is a guess. As the Fermi level rises through the gap, the defect's charge goes from +1 to −2, then −3. (+1/−2) isn't settled: at a charge of 0, a state that holds its electron may be missing. The charge of +1 may not be stable at all, since the state at a charge of −1 may lie lower. (−2/−3) lies 2.58 eV above the valence-band top and 2.62 eV below the conduction-band bottom: its hole traps itself on a pair of O that were 2.78 Å apart. That comes from the closed shell's own orbital, counted from the band edge, which avoids the self-interaction that spreads such a carrier. This level moves with that edge, so HSE06's shift is no part of its depth.", "At a charge of −3, its 6 nearest O (at first 2.09 Å away) move about 0.3 Å outwards. At a charge of +1, one O atom nearby moves 3.0 Å, into the empty site, and then has 2 O at 1.46 Å, while one other O atom moves 1.8 Å towards the site. At a charge of −2 the defect has the trapped hole. It is shared by two O, which close from 2.78 to 2.64 Å and hold 58% and 32% of its orbital.", "Formation energy, not settled: 5.50 eV with the Fermi level in mid-gap (4.16 eV at the valence-band top and −2.31 eV at the conduction-band bottom), under the conditions of growth that favour the defect most, with a chemical potential, counted from the element at 0 K, of −8.66 eV for Sc, in equilibrium with O₂ gas at 1000 K and 1 bar, solid Cs₂Mo₃O₁₀ from the Materials Project and solid Cs₂Mo₅O₁₆ from the Materials Project. Under the conditions that favour it least, it costs 2.99 eV more. Where the energy is below zero, the defect would form until it had moved the Fermi level.", "At a charge of −2 the defect can capture an electron from the conduction-band bottom, which frees 2.62 eV. Its luminescence isn't settled, since its levels aren't, so these numbers are only for information. The atoms then move, by 10.4 amu^½ Å in mass-weighted distance, and give 1.35 eV to phonons, so the emission peaks at 1.27 eV. Of that relaxation, 0.60 eV is the correction for the cell's size, mostly for the ions' polarisation beyond it. The motion and its forces are only those within the cell. By the forces that set off that motion, the phonons' mean energy is 72 meV, and so the Huang–Rhys factor is 19. That makes the band 0.74 eV wide at half its height in the cold, and 0.78 eV at 300 K. The two states' parabolas cross 0.30 eV up, which is the classical barrier to capture without light. Any error in HSE06's gap passes into these energies.", "At a charge of +3, 0 and −1 at least one starting structure didn't settle, or rearranged the whole cell, and is left out. At a charge of −1 or above, the vacancy's holes can bond the anions around it in many ways. So further starting structures brought those anions together, or moved one towards the empty site. The most promising new structures, if any, were also relaxed in r²SCAN, and count where it finds them clearly lower. A still lower one isn't ruled out.", "These further numbers aren't settled. States at a charge of 0 and −1 aren't counted, since the whole cell rearranged. A state at a charge of +2 isn't counted, since this method can't put a further, loosely held hole on the same footing as the trapped first one. If they are counted, then by r²SCAN's own states, at +3, +2, +1, 0, −1, −2 and −3, without the trapped one, the metastable (+1/0) lies 0.81 eV above the valence-band top, (+2/0) lies 0.82 eV above the valence-band top, (0/−3) lies 2.43 eV below the conduction-band bottom, the metastable (−1/−2) lies 1.55 eV below the conduction-band bottom and the uncounted state at a charge of −1 misses being stable by 0.61 eV. A carrier in a wide orbital is counted from its band edge there, and moves with it from r²SCAN to HSE06. The energy of so spread a hole depends on the cell. At its one k-point, the perfect crystal's highest filled level lies 0.11 eV below the valence-band top. The formation energy in mid-gap is then 4.97 eV, under the conditions of growth that favour the defect most."], "on_the_method": {"known_error": "This sort of defect wasn't checked systematically, but donors' levels deeper than 0.1 eV were 0.4 eV from measured ones on average, and anion vacancies' 0.6 eV; formation energies were 0.5 eV off for Schottky and Frenkel pairs, nearly all in halides, and a like calculation of neutral oxygen vacancies was 0.8 eV off."}}, "run_times": {"this_property": ["Our DFT code, r²SCAN single point (12 atoms, 48 k-points): 6 s on 4 vCPUs (AMD EPYC).", "Our DFT code, HSE06 single point (12 atoms, 36 k-points): 18 s on 16 vCPUs (AMD EPYC).", "Our DFT code, r²SCAN single point with band energies (12 atoms, 100 k-points, bands at 4 k-points): 7 s on 4 vCPUs (AMD EPYC).", "Our DFT code, r²SCAN DFPT Γ-point phonons, permittivity and Born charges with their ground state (12 atoms, 48 k-points, further k-points of its own for the field's response): 25 s on 16 vCPUs (AMD EPYC).", "pydefect, finite-size charge corrections, 28 runs: 2 to 7 s each on 4 vCPUs (AMD EPYC), summing to 99 s.", "Its runs, timed or not, include those on the perfect crystal, and any on an element, but not those behind its hull of competing phases."]}}